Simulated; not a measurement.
{"film": "amorphous In–Ga–Zn oxide (In:Ga:Zn = 2:1:2)", "defect": "an oxygen vacancy", "method": "Plane-wave PAW DFT in VASP 6.6.1, with the potentials In_d, Ga_d_GW, Zn, O and H, at 450 eV, in a periodic amorphous cell of about 72 metal atoms, made self-consistent at the one k-point (¼, ¼, ¼). Each run begins with a rough one in PBEsol, which in a charged cell gives a BRMIX warning, as it starts from neutral atoms. Every run is a single point at a structure that r²SCAN relaxed in our DFT code, in a cell that a learned potential had quenched. A defect's structure is a minimum from a search about one site. It needn't be the lowest there, nor its charge the stable one. The cell has one defect for about 100 O, and a uniform background cancels any charge. Its O are matched to the perfect film's by the least movement, which also names any vacant site, and a distance from the defect is from the nearest of that site and its H. The O K edge is the absorption of X-rays by one O's 1s electron, in the dipole approximation, as the mean of three polarisations. The cell is made self-consistent, without spin, with a whole 1s electron or half of one taken from that O and from the cell, in the meta-GGA r²SCAN or LAK. With that density held, the empty levels are found at four special k-points. A line's energy is its level, plus the cost in total energy of the whole hole in the same functional, plus one constant for each method, which puts crystalline ZnO's highest peak at 537.6 eV, the median of seven published spectra, which span 1.1 eV. Lines are Gaussians, 1 eV wide at half height, and there are no vibrations or excitations of a second electron. Everything is for 528 to 548 eV. The edge is where the cross-section first reaches 0.25 Mb, the mean energy is weighted by it, and a peak is a maximum that stands out by 3% of the highest. An initial-state shift is the depth of r²SCAN's 1s level with no hole, less the mean in the perfect cell. For that, the levels of the half of the atoms that lie furthest from the defect are aligned with the perfect cell's. The O is the hydroxyl's, or at a vacancy the one within 4 Å whose level the vacancy changes most, up or down. It's compared with the O at the same site of the perfect film. A film's spectrum would be the mean over all its O. The initial-state shifts aren't corrected for the charged defect's periodic images or background. In, Ga and Zn count as bonded to O within 2.65, 2.35 and 2.5 Å, and to H within 2.45, 2.2 and 2.25, and H to O within 1.3.", "film's_making": "The film is modelled by 7 cubic, periodic and stoichiometric cells of 161 atoms, with no surface and no hydrogen of their own. A learned potential cooled each from a melt, at 10 K/ps from 1,900 to 700 K, at no pressure. 1 more of this film's cells was dropped for beginning to crystallise. r²SCAN relaxed the cells to zero pressure, though a cube keeps a shear stress of about 1 GPa, and aged them: it put a vacancy (neutral, and +2) or a proton at each O, or a hydride beside each metal atom, relaxed, undid that and relaxed again, and kept any form that was over 0.04 eV lower with no O–O or metal–metal bond. A wider search can still find lower ones. A sputtered or ALD film isn't made so, and its structure may differ.", "known_errors": "At three sites in r²SCAN with a whole hole, a 3×3×3 mesh in place of the four k-points changed the cross-section by 1% on average, and moved the edge and peaks by at most 0.1 eV, though a faint peak can come or go. No larger cell was tried, and no second code has repeated a spectrum.", "lab_check": "Six measured peaks of crystalline β-Ga₂O₃, In₂O₃ and Mg(OH)₂ were compared with our nearest ones. On the scale that we had fixed beforehand, from the highest peaks of ZnO and MgO, r²SCAN's with a whole hole were 1.0 eV off on average, or 30% of the peaks' spacing, which misses our bar of 15%. That matched different peaks of MgO, so after seeing the spectra we set the scale here on ZnO alone. On it the miss is 0.5 eV (15%) with a whole hole in either functional, which is no fresh test. Half a hole does as well on the oxides, but gives no separate first peak in the hydroxide. The heights weren't checked, and we found no measured spectrum of a film like these or of a defect.", "series": "O K edges: oxygen vacancies in amorphous In–Ga–Zn oxide (In:Ga:Zn = 2:1:2)", "cell": {"name": "cell 1, site 77", "atoms_with_no_defect": "In28 Ga14 Zn28 O91", "side_Å": 12.74, "film's_density_g/cm³": 6.03}, "charge": "+2", "metals_about_the_vacant_site_in_the_perfect_film": "In3", "atoms_within_4_Å_of_the_defect_or_described_below,_by_their_numbers_in_this_cell,_xyz_in_Å": "the vacant site: 0.00 0.00 0.00; O 151: 1.92 -1.25 -0.92; O 85: -1.34 -1.10 -1.77; In 13: 0.19 -2.38 -0.86; In 7: -1.59 1.22 1.55; In 18: 2.47 0.57 -0.14; O 149: 1.96 0.64 2.05; O 89: 1.65 2.45 -0.49; O 143: -1.01 -0.46 2.88; O 70: -3.05 0.22 0.60; In 3: -1.41 0.77 -2.84; O 150: -1.27 -3.05 0.39; O 82: 0.67 0.89 -3.20; Zn 61: -3.15 -0.86 -1.00; O 152: -1.23 2.70 -2.00; Ga 35: 0.51 3.21 -1.74; In 26: 1.95 -0.75 -3.12; O 97: -0.53 2.25 2.99; Zn 46: 1.45 2.51 2.50; In 14: 0.96 -0.48 3.70", "about_this_form": ["The film doesn't go back once this defect is undone, so its changes include a lasting rearrangement."], "O": "atom 70", "is": "the most changed O within 4 Å", "neighbours_(and_how_many_O_each_metal_has)": "Zn at 1.92 Å (4 O), Zn at 1.94 Å (4 O), In at 2.01 Å (4 O)", "from_the_defect_Å": 3.12, "in_the_perfect_film": "Zn at 1.89 Å (4 O), Zn at 1.94 Å (4 O), In at 2.08 Å (5 O)", "moved_from_there_Å": 0.17, "initial-state_shift_in_r²SCAN_eV": 0.2, "of_which_the_change_from_the_perfect_film_eV": 0.34, "absorption_in_the_perfect_film": {"cross-section_in_Mb_at_every_0.5_eV_from_528_eV": {"r²SCAN, whole hole": "0.00 0.00 0.00 0.00 0.01 0.04 0.12 0.28 0.46 0.58 0.68 0.72 0.74 0.85 0.88 0.79 0.79 0.87 0.90 0.87 0.76 0.58 0.46 0.42 0.43 0.45 0.42 0.39 0.39 0.38 0.35 0.32 0.30 0.28 0.28 0.30 0.32 0.34 0.36 0.38 0.43", "r²SCAN, half a hole": "0.00 0.00 0.00 0.01 0.03 0.09 0.20 0.35 0.48 0.57 0.60 0.61 0.74 0.91 0.89 0.82 0.88 1.03 1.16 1.15 0.97 0.74 0.61 0.59 0.61 0.60 0.53 0.50 0.48 0.45 0.42 0.37 0.34 0.33 0.34 0.35 0.37 0.38 0.39 0.43 0.48", "LAK, whole hole": "0.00 0.00 0.00 0.00 0.01 0.05 0.14 0.32 0.50 0.61 0.70 0.74 0.75 0.82 0.84 0.79 0.82 0.86 0.86 0.83 0.70 0.52 0.42 0.39 0.40 0.42 0.41 0.38 0.39 0.36 0.33 0.30 0.28 0.27 0.27 0.29 0.32 0.34 0.36 0.40 0.44"}, "peaks_in_eV_(and_Mb)": {"r²SCAN, whole hole": "534.8 (0.89), 536.9 (0.90), 540.5 (0.45)", "r²SCAN, half a hole": "534.6 (0.93), 537.2 (1.18)", "LAK, whole hole": "534.8 (0.85), 536.7 (0.87), 540.6 (0.42)"}, "edge_eV": {"r²SCAN, whole hole": 531.42, "r²SCAN, half a hole": 531.17, "LAK, whole hole": 531.32}, "mean_energy_eV": {"r²SCAN, whole hole": 538.27, "r²SCAN, half a hole": 538.44, "LAK, whole hole": 538.19}}, "absorption_with_the_defect": {"cross-section_in_Mb_at_every_0.5_eV_from_528_eV": {"r²SCAN, whole hole": "0.00 0.00 0.00 0.02 0.16 0.34 0.30 0.31 0.44 0.49 0.48 0.51 0.53 0.58 0.72 0.84 0.87 0.85 0.88 0.84 0.77 0.68 0.59 0.54 0.51 0.47 0.43 0.39 0.37 0.39 0.38 0.33 0.29 0.28 0.28 0.28 0.30 0.32 0.33 0.36 0.45", "r²SCAN, half a hole": "0.00 0.00 0.00 0.05 0.22 0.39 0.43 0.44 0.47 0.48 0.49 0.48 0.49 0.59 0.76 0.86 0.87 0.96 1.04 1.02 0.97 0.87 0.78 0.71 0.66 0.62 0.55 0.50 0.51 0.50 0.44 0.39 0.35 0.33 0.31 0.33 0.35 0.34 0.35 0.42 0.52", "LAK, whole hole": "0.00 0.00 0.01 0.07 0.27 0.31 0.23 0.32 0.46 0.47 0.48 0.52 0.54 0.60 0.74 0.84 0.87 0.86 0.85 0.78 0.71 0.62 0.55 0.52 0.49 0.44 0.40 0.36 0.36 0.38 0.36 0.32 0.28 0.27 0.27 0.27 0.29 0.33 0.34 0.38 0.48"}, "peaks_in_eV_(and_Mb)": {"r²SCAN, whole hole": "530.6 (0.34), 537.0 (0.88)", "r²SCAN, half a hole": "537.0 (1.04)", "LAK, whole hole": "530.3 (0.33), 536.0 (0.87), 542.6 (0.38)"}, "edge_eV": {"r²SCAN, whole hole": 530.2, "r²SCAN, half a hole": 530.07, "LAK, whole hole": 529.94}, "mean_energy_eV": {"r²SCAN, whole hole": 538.24, "r²SCAN, half a hole": 538.36, "LAK, whole hole": 538.16}}, "change_from_the_perfect_film_eV": {"edge": {"r²SCAN, whole hole": -1.22, "r²SCAN, half a hole": -1.09, "LAK, whole hole": -1.38}, "mean energy": {"r²SCAN, whole hole": -0.03, "r²SCAN, half a hole": -0.09, "LAK, whole hole": -0.02}}, "run_times": ["r²SCAN ground state, with core levels and field gradients, in VASP, 2 runs (160 to 161 atoms): 505 to 555 s each on 16 vCPUs (Intel Xeon).", "r²SCAN single point with a core hole, and its absorption at that density, in VASP, 2 runs (160 to 161 atoms): 1,838 to 2,237 s each on 16 vCPUs (AMD EPYC).", "r²SCAN single point with half a core hole, and its absorption at that density, in VASP, 2 runs (160 to 161 atoms): 1,215 to 1,822 s each on 16 vCPUs (AMD EPYC).", "LAK single point with a core hole, and its absorption at that density, in VASP, 2 runs (160 to 161 atoms): 2,068 to 2,519 s each on 16 vCPUs (AMD EPYC, Intel Xeon).", "LAK ground state, with core levels and field gradients, in VASP, 2 runs (160 to 161 atoms): 770 to 1,001 s each on 16 vCPUs (AMD EPYC)."]}